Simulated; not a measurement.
{"material": "amorphous SiO₂/largely crystalline HfO₂ with an oxide layer of Sr, at 10.9×10¹⁴ cations/cm²", "family": "thinner and thicker dipole layers between amorphous silica and largely crystalline hafnia", "design": {"dopant": "Sr", "codopant": null, "share": 50, "cations": 12}, "added_cations_1e14_per_cm2": {"Sr": 10.88}, "method": "Learned potentials made this structure. NEP89 quenched the two films, and PET-MAD relaxed them, and then, with every mass set to 25 u, melted the middle of the stack at 5000 K, held it at 3200 K for 4.5 ps, cooled it to 1400 K in 9 ps and then to 100 K, and relaxed it. r²SCAN at 500 eV (PAW, Γ point, dipole correction) then relaxed it for up to 12 steps, towards 0.12 eV/Å. Atoms tagged 0 stayed where the potentials put them, and those tagged 2 moved as one body. The undoped stacks' and crystalline oxides' values were calculated beforehand in the DFT code, with the same PAW files. A threshold shift is the vacuum step of a blank, which is the same stack with a layer of HfO₂, less this stack's. The blank's layer has as many cations as this one. What HSE06 adds to the blank is taken from a blank with eight. No cell was tested for whether bonds still join the silica to the hafnia.", "check_against_measurements": "At this dose the method failed its check. With La, Al and Y, mean shifts from the blank were 0.37 V off, where predicting no shift gives 0.29, though the three came out in the measured order. From the stack with no layer, which wasn't the check's zero, they were 0.20 V off. The measured values were interpolated or scaled from other doses, and the other elements and quantities are unchecked at this one. Measured with Sr alone, in other stacks: the most negative of five caps of unknown dose (Kirsch et al., Applied Physics Letters, 2008), whose shifts were 0.25 to 0.6 V in size (Sivasubramani et al., VLSI Symposium 2007).", "limits": "There is no silicon channel, gate metal or fixed charge, and the layer was put at the interface by hand. The potentials have no explicit long-range electrostatics. PET-MAD's energies favour large dipoles more than r²SCAN's do, so it probably exaggerates differences between layers. The slab's free faces can set its gap. The melt's height is fixed by an assumed volume for each oxide, which the added thickness mostly repeats.", "note": "This is one small glass. Its step scatters from glass to glass by 0.6 to 1.2 V, depending on the layer, so only the mean of many is a prediction. A state's shares are as the DFT code divides it among the atoms, and another division would give other shares.", "zero_of_the_shifts": "The blank only adds HfO₂ to HfO₂, which should shift nothing, yet its vacuum step lies 0.41 ± 0.05 V from that of the stack with no layer, for an unknown cause. So the zero of these shifts is unsure by about that much, and those from the blank were mostly more negative than the measured ones.", "threshold_shift_of_all_cells_V": {"mean": -1.608, "standard_error": 0.092, "cells": 128, "mean_from_the_stack_with_no_layer": -1.198}, "r2SCAN": {"vacuum_step_hafnia_less_silica_eV": -0.207, "slab_gap_eV": 3.955, "highest_filled_state_shares": {"O": 0.94, "Si": 0.0, "Hf": 0.04, "Sr": 0.02}, "lowest_empty_state_shares": {"O": 0.66, "Si": 0.16, "Hf": 0.01, "Sr": 0.17}, "threshold_shift_V": -1.708, "largest_force_left_eV_per_angstrom": 2.184, "dopants": {"Sr": {"effective_coordination_number": 5.46, "oxygen_bond_angstrom": 2.509, "share_of_its_oxygens_on_Si": 0.51, "share_of_its_oxygens_on_Hf": 0.49}}, "Si_O_Si_bridges": 41, "oxygens_on_one_Si": 14, "O_O_bonds": 0}, "structure_from_the_learned_potentials": {"cell_angstrom": [10.5, 10.5, 30.0], "elements": "O Si Si Si O O O Si O O O Si Si O Si O Si Si Si O Si O O Si O O O Si Si O O O O O Si O O Si O O Si O O O O Si O O Si O O O O Si O Si O O O Si Si O O Si O O O O O O O O O O O O O O O Hf O O O Hf O O O Hf O O Hf O Hf O O O O Hf O O O Hf O O Hf O O Hf Hf Hf O O O Hf O Hf O O O O O Hf Hf Hf Hf O O O Hf Hf O O Hf O O O Hf Hf Hf O Hf O O O O O O O O Sr Sr Sr Sr O O Sr Sr Sr Sr O Sr Sr Sr O O Sr O O", "tags": "001111000001101110010001101001100011101001111100110101001111100011011110122121111112121212212111211222211221211221212212121221111222122211212221111111111111111111111111", "positions_angstrom": [[3.377, 3.662, 5.759], [4.443, 4.417, 6.743], [7.164, 6.589, 8.911], [7.065, 5.385, 11.627], [4.994, 7.086, 15.057], [10.206, 5.272, 14.203], [4.053, 10.207, 8.207], [3.452, 9.07, 7.204], [10.32, 10.194, 5.572], [0.429, 7.787, 6.856], [9.6, 4.135, 7.07], [2.719, 10.478, 12.046], [4.407, 0.479, 9.588], [0.727, 4.237, 5.115], [2.296, 0.64, 14.943], [8.048, 2.14, 10.833], [0.713, 8.069, 11.312], [1.226, 7.245, 8.204], [0.24, 4.218, 8.189], [7.359, 6.144, 15.846], [5.361, 7.169, 6.687], [0.87, 9.965, 8.027], [9.397, 2.346, 5.081], [8.603, 9.098, 10.348], [0.714, 1.252, 9.881], [4.699, 8.564, 6.3], [8.587, 4.676, 11.631], [9.644, 3.925, 5.483], [10.428, 0.563, 8.702], [1.576, 9.376, 11.772], [9.196, 10.193, 9.31], [4.219, 6.012, 6.62], [7.773, 5.666, 7.714], [6.551, 6.678, 5.695], [1.232, 2.357, 10.925], [3.717, 1.911, 9.631], [9.862, 3.752, 9.488], [0.819, 9.331, 6.527], [6.25, 4.413, 12.592], [2.749, 7.837, 8.042], [1.814, 3.294, 5.962], [8.084, 7.794, 9.544], [2.372, 5.385, 14.08], [2.219, 1.55, 11.938], [4.189, 4.235, 11.02], [1.014, 6.235, 13.941], [6.019, 4.172, 6.35], [0.948, 5.666, 8.3], [6.873, 0.973, 11.098], [6.004, 0.721, 9.746], [9.992, 1.498, 7.449], [9.659, 8.584, 11.512], [1.41, 1.772, 5.551], [3.573, 3.539, 9.748], [2.364, 9.515, 6.076], [7.235, 5.285, 6.205], [2.981, 2.095, 15.187], [1.926, 3.58, 10.141], [0.825, 7.742, 9.731], [9.144, 3.36, 10.887], [5.737, 5.846, 15.814], [4.112, 3.984, 8.267], [5.928, 7.349, 8.215], [10.37, 1.303, 5.867], [6.713, 5.529, 10.036], [10.401, 2.776, 11.796], [1.483, 3.366, 7.559], [6.092, 1.205, 12.459], [3.868, 10.185, 10.935], [6.966, 6.843, 12.272], [0.983, 6.845, 12.319], [8.346, 4.826, 5.088], [0.171, 1.429, 19.265], [3.557, 5.33, 23.101], [0.056, 0.079, 23.098], [5.364, 1.856, 21.121], [7.056, 7.857, 22.911], [8.88, 3.429, 16.761], [5.271, 6.69, 21.227], [3.483, 8.113, 20.772], [5.139, 5.767, 17.35], [1.862, 1.356, 21.268], [3.42, 1.393, 19.13], [0.057, 3.856, 24.487], [5.185, 9.232, 20.681], [8.805, 2.562, 24.858], [0.155, 9.339, 18.978], [1.806, 1.193, 23.381], [3.92, 4.237, 19.624], [5.306, 7.815, 24.866], [3.557, 3.855, 24.483], [5.759, 1.412, 17.378], [5.308, 1.192, 23.381], [1.628, 3.841, 20.618], [3.267, 9.357, 18.972], [8.174, 9.288, 14.868], [3.555, 2.604, 22.897], [8.958, 0.142, 19.44], [8.806, 0.143, 17.343], [1.81, 5.002, 24.918], [3.556, 0.077, 23.095], [8.806, 6.448, 23.398], [1.806, 2.562, 24.851], [8.845, 1.347, 21.287], [1.949, 5.397, 19.37], [8.807, 10.259, 24.915], [0.057, 5.332, 23.105], [7.082, 8.2, 20.762], [0.056, 9.112, 24.493], [1.75, 0.051, 19.609], [3.46, 6.797, 19.185], [5.306, 2.561, 24.853], [0.049, 2.608, 22.9], [0.027, 2.677, 20.847], [5.307, 5.001, 24.916], [10.498, 7.808, 20.72], [0.048, 7.859, 22.912], [8.804, 7.816, 24.873], [6.984, 7.004, 19.137], [7.055, 2.605, 22.898], [0.228, 6.475, 19.165], [8.806, 1.195, 23.383], [7.266, 2.782, 20.74], [5.309, 6.444, 23.394], [7.058, 3.854, 24.486], [8.897, 9.187, 20.865], [5.263, 9.282, 17.124], [1.734, 9.181, 21.056], [5.118, 10.397, 18.723], [3.557, 9.11, 24.49], [7.058, 5.33, 23.103], [1.808, 10.258, 24.912], [3.505, 2.624, 20.728], [5.305, 10.257, 24.912], [1.804, 7.816, 24.865], [8.808, 5.003, 24.919], [5.338, 5.755, 19.39], [7.76, 1.798, 16.979], [7.057, 9.11, 24.492], [7.508, 1.687, 14.984], [1.807, 6.445, 23.395], [7.057, 0.077, 23.098], [3.554, 7.855, 22.909], [8.788, 6.762, 21.28], [1.895, 4.569, 17.595], [1.819, 6.644, 21.263], [3.212, 10.463, 13.605], [9.032, 3.889, 20.612], [2.451, 10.075, 16.133], [7.396, 8.376, 17.099], [4.466, 2.929, 13.141], [7.897, 4.071, 14.499], [0.825, 3.604, 15.686], [7.774, 1.839, 19.086], [0.699, 0.806, 14.625], [4.384, 6.189, 12.877], [0.109, 9.412, 16.265], [5.818, 10.338, 14.812], [8.697, 5.178, 18.605], [7.077, 9.73, 19.208], [9.042, 0.527, 13.499], [3.35, 7.842, 16.777], [8.663, 7.294, 13.827], [6.582, 4.246, 19.604], [0.814, 7.545, 14.886], [4.092, 3.258, 17.145], [5.41, 4.376, 15.189], [7.659, 10.02, 11.312]]}, "structure_after_r2SCAN": {"cell_angstrom": [10.5, 10.5, 30.0], "elements": "O Si Si Si O O O Si O O O Si Si O Si O Si Si Si O Si O O Si O O O Si Si O O O O O Si O O Si O O Si O O O O Si O O Si O O O O Si O Si O O O Si Si O O Si O O O O O O O O O O O O O O O Hf O O O Hf O O O Hf O O Hf O Hf O O O O Hf O O O Hf O O Hf O O Hf Hf Hf O O O Hf O Hf O O O O O Hf Hf Hf Hf O O O Hf Hf O O Hf O O O Hf Hf Hf O Hf O O O O O O O O Sr Sr Sr Sr O O Sr Sr Sr Sr O Sr Sr Sr O O Sr O O", "tags": "001111000001101110010001101001100011101001111100110101001111100011011110122121111112121212212111211222211221211221212212121221111222122211212221111111111111111111111111", "positions_angstrom": [[3.377, 3.662, 5.759], [4.443, 4.417, 6.743], [7.193, 6.615, 8.887], [7.221, 5.486, 11.554], [5.223, 6.567, 14.664], [10.708, 5.234, 14.266], [4.053, 10.207, 8.207], [3.452, 9.07, 7.204], [10.32, 10.194, 5.572], [0.429, 7.787, 6.856], [9.6, 4.135, 7.07], [2.843, 10.438, 12.005], [4.495, 0.472, 9.566], [0.727, 4.237, 5.115], [2.736, 0.506, 14.888], [8.092, 2.171, 10.846], [0.781, 8.091, 11.288], [1.226, 7.245, 8.204], [0.24, 4.218, 8.189], [7.745, 5.927, 15.3], [5.361, 7.169, 6.687], [0.87, 9.965, 8.027], [9.397, 2.346, 5.081], [8.598, 9.107, 10.332], [0.756, 1.234, 9.874], [4.699, 8.564, 6.3], [8.736, 4.708, 11.613], [9.644, 3.925, 5.483], [10.428, 0.563, 8.702], [1.606, 9.41, 11.772], [9.189, 10.228, 9.317], [4.219, 6.012, 6.62], [7.773, 5.666, 7.714], [6.551, 6.678, 5.695], [1.315, 2.315, 10.93], [3.852, 1.926, 9.684], [9.905, 3.717, 9.477], [0.819, 9.331, 6.527], [6.373, 4.619, 12.564], [2.749, 7.837, 8.042], [1.814, 3.294, 5.962], [8.151, 7.832, 9.429], [2.754, 4.949, 13.318], [2.308, 1.495, 11.93], [4.304, 4.386, 10.904], [1.571, 6.018, 13.81], [6.019, 4.172, 6.35], [0.948, 5.666, 8.3], [6.92, 0.999, 11.107], [6.096, 0.687, 9.717], [9.992, 1.498, 7.449], [9.722, 8.609, 11.433], [1.41, 1.772, 5.551], [3.65, 3.553, 9.757], [2.364, 9.515, 6.076], [7.235, 5.285, 6.205], [3.542, 1.901, 15.056], [2.012, 3.54, 10.164], [0.879, 7.741, 9.725], [9.222, 3.344, 10.887], [6.17, 5.502, 15.435], [4.112, 3.984, 8.267], [5.928, 7.349, 8.215], [10.37, 1.303, 5.867], [6.803, 5.506, 9.979], [10.477, 2.748, 11.794], [1.483, 3.366, 7.559], [6.035, 1.303, 12.376], [3.922, 10.1, 10.843], [7.217, 7.018, 12.001], [1.021, 6.896, 12.324], [8.346, 4.826, 5.088], [0.874, 1.219, 18.86], [4.292, 5.11, 22.718], [0.791, -0.142, 22.714], [6.08, 1.626, 20.755], [7.791, 7.637, 22.527], [9.424, 3.261, 16.452], [6.009, 6.488, 20.85], [4.182, 7.909, 20.414], [5.745, 5.588, 17.021], [2.575, 1.126, 20.872], [4.146, 1.174, 18.769], [0.792, 3.636, 24.103], [5.905, 9.03, 20.324], [9.54, 2.342, 24.474], [0.831, 9.112, 18.644], [2.541, 0.972, 22.997], [4.623, 4.033, 19.328], [6.041, 7.594, 24.483], [4.292, 3.634, 24.1], [6.396, 1.188, 17.009], [6.043, 0.971, 22.997], [2.345, 3.62, 20.288], [3.99, 9.128, 18.643], [9.239, 8.84, 14.695], [4.29, 2.383, 22.514], [9.633, -0.086, 19.08], [9.507, -0.016, 16.998], [2.545, 4.782, 24.534], [4.291, -0.144, 22.711], [9.541, 6.228, 23.014], [2.541, 2.342, 24.468], [9.573, 1.121, 20.899], [2.65, 5.182, 19.07], [9.542, 10.038, 24.531], [0.792, 5.112, 22.722], [7.783, 7.971, 20.373], [0.79, 8.891, 24.11], [2.447, -0.167, 19.197], [4.158, 6.579, 18.851], [6.042, 2.34, 24.469], [0.784, 2.387, 22.516], [0.753, 2.446, 20.466], [6.042, 4.781, 24.533], [11.206, 7.623, 20.349], [0.782, 7.638, 22.528], [9.539, 7.595, 24.489], [7.682, 6.775, 18.736], [7.79, 2.385, 22.515], [0.971, 6.304, 18.796], [9.541, 0.975, 23.0], [7.972, 2.572, 20.383], [6.044, 6.223, 23.011], [7.793, 3.634, 24.102], [9.575, 8.969, 20.506], [5.854, 9.122, 16.707], [2.434, 8.982, 20.669], [5.802, 10.164, 18.379], [4.292, 8.89, 24.106], [7.794, 5.11, 22.719], [2.543, 10.037, 24.528], [4.213, 2.394, 20.387], [6.04, 10.037, 24.529], [2.539, 7.595, 24.481], [9.543, 4.783, 24.535], [6.037, 5.545, 19.028], [8.411, 1.582, 16.685], [7.792, 8.889, 24.109], [8.084, 1.388, 14.682], [2.542, 6.224, 23.011], [7.792, -0.143, 22.714], [4.289, 7.635, 22.526], [9.517, 6.523, 20.868], [2.548, 4.342, 17.298], [2.54, 6.439, 20.898], [3.475, 10.278, 13.486], [9.75, 3.639, 20.22], [2.979, 9.962, 16.075], [7.914, 8.086, 16.643], [4.515, 3.214, 13.092], [8.321, 3.773, 14.233], [1.255, 3.335, 15.564], [8.374, 1.564, 18.751], [1.158, 0.738, 14.62], [4.54, 6.444, 12.41], [0.713, 9.017, 16.063], [5.963, 10.693, 14.731], [9.408, 5.026, 18.352], [7.771, 9.459, 18.784], [9.648, 0.182, 13.361], [3.902, 7.588, 16.468], [9.078, 6.93, 13.485], [7.277, 4.032, 19.256], [2.074, 7.187, 14.867], [4.697, 3.022, 16.972], [5.987, 3.912, 15.093], [7.696, 10.037, 11.336]]}, "run_times": ["melt and quench of 2 cells with the learned potential PET-MAD, 64 runs (168 atoms): 3,206 to 5,577 s each on 4 vCPUs (AMD EPYC, Intel Xeon).", "r²SCAN relaxation, 128 runs (168 atoms): 98 to 1,326 s each on 16 vCPUs (AMD EPYC, Intel Xeon).", "HSE06 single point, 4 runs (168 atoms): 426 to 1,154 s each on 16 vCPUs (AMD EPYC, Intel Xeon)."]}